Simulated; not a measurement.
{"formula": "NiSi3P4", "space_group": "I-42m", "property": "spin–orbit splittings at the band edges", "method": {"name": "r²SCAN with spin–orbit coupling", "program": "dft", "known_error": "In our tests on 11 semiconductors with no atom heavier than tellurium, r²SCAN's split-off energies were typically 5% under the measured ones (in Carrier and Wei, arXiv:cond-mat/0403409), while its gaps are usually too narrow, and its spin splittings have had only one test against measurement (Sakano et al., arXiv:1205.3005)."}, "notes": ["The bands, and so the gap, were made self-consistent with spin–orbit coupling, with no atom moved.", "Coordinates of k are in the reciprocal axes of the conventional cell."], "caution": "Some of these results are doubtful; see the notes after them.", "structure": {"cell": {"a": 5.17, "c": 10.368}, "sites": [["Ni", "2a", 0, 0, 0], ["Si", "2b", 0, 0, 0.5], ["Si", "4d", 0, 0.5, 0.25], ["P", "8i", 0.2412, 0.2412, 0.1186]], "relaxed_in": "r²SCAN", "starting_structure": "a measured one from the Crystallography Open Database"}, "values": {"r²SCAN_gap_without_the_coupling_eV": 0.44, "r²SCAN_gap_with_the_coupling_eV": 0.43, "valence_top_at": "Γ", "conduction_bottom_at": "near k = (0.01, 0, 1)", "valence_spin_splitting_meV": 0, "valence_spin_splitting_coefficient_α_eV_Å": "under 0.05", "conduction_spin_splitting_meV": 2, "conduction_spin_splitting_coefficient_α_eV_Å": 0.16}, "ground_state": {"method": "r²SCAN", "program": "dft", "energy_above_hull_meV_per_atom": 0, "magnetic_order": "none"}, "notes_on_the_results": {"notes": ["r²SCAN's gap with the coupling, 0.43 eV, is well under HSE06's with spin–orbit coupling, 0.90, which can make the spin splittings many times too large.", "Without the coupling, neither edge is a threefold level that lies clear of the other bands, so no split-off energy is given.", "Spins at the valence edge: the band's two branches lie within 1 meV of each other. Near Γ they have no splitting that is linear in k, or one with a coefficient under 0.05 eV Å.", "Spins at the conduction edge: the band's two branches lie 2.2 meV apart. The edge lies 0.007 Å⁻¹ from the zone-boundary point k = (0, 0, 1), where time reversal makes them meet, and under 1 meV lower than the band there. Near that point they part by 2αk, with a linear coefficient α of 0.16 eV Å across [0 0 1] and next to nothing along it. The spins turn the opposite way to k as k goes round the point, in Dresselhaus's pattern. Their component along any one axis makes up at most 50% of their squared length, with each direction of k weighted by its splitting squared.", "The remaining notes are on the crystal's structure and ground state.", "In r²SCAN, a gap as narrow as this crystal's is often half the real one, or less."]}, "run_times": {"this_property": ["r²SCAN+SOC single point with band energies (8 atoms, 128 k-points, with a search for the band edges): 21 s on 16 vCPUs (AMD EPYC)."]}}